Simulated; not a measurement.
{"formula": "Hf2VPt", "space_group": "P4/mmm", "property": "Bader charges", "method": {"name": "r²SCAN, with Bader's analysis of the density", "program": "our DFT code", "known_error": "In our tests on over 100 crystals, our DFT code's and VASP's mean charges of an element differed by 0.01 e in the median, and by about 0.3 e at most, in perchlorates, where our DFT code's match a calculation with all the electrons."}, "notes": ["A Bader charge is not an oxidation state: in a salt it's usually smaller, and in an alloy it also counts how the atoms share the space.", "Our own script averages the atoms' charges, and gives any maximum of the density on a bond between two like atoms of a non-metal or metalloid to those atoms.", "Electrons between the atoms, as in an electride, count as an atom's unless the density has a maximum there.", "The values leave out spin–orbit coupling.", "The remaining notes are on the crystal's structure and ground state.", "r²SCAN can give a metal moments that are too large, or that the real one lacks, and can choose the wrong order."], "structure": {"cell": {"a": 3.37, "c": 6.365}, "sites": [["Hf", "2g", 0, 0, 0.248], ["V", "1c", 0.5, 0.5, 0], ["Pt", "1d", 0.5, 0.5, 0.5]], "relaxed_in": "r²SCAN", "starting_structure": "a calculated one from the Alexandria database"}, "values": {"mean_charges_e": {"Hf": 1.11, "V": -0.22, "Pt": -2.01}, "mean_basin_volumes_Å3": {"Hf": 15.7, "V": 16.3, "Pt": 24.6}}, "ground_state": {"method": "r²SCAN", "program": "our DFT code", "energy_above_hull_meV_per_atom": 59, "magnetic_order": "ferromagnetic"}, "run_times": {"this_property": ["Our DFT code, r²SCAN single point with Bader charges (4 atoms, 3,200 k-points, spin-polarised): 2.1 min on 4 vCPUs (Intel Xeon)."]}}